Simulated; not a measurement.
{"formula": "YAg2AsSe4", "space_group": "P2/m", "property": "relaxed structure and formation energy", "method": {"name": "r²SCAN", "program": "dft", "known_error": "On compounds other than oxides and halides in our tests, it missed measured formation enthalpies by 0.06 eV per atom and volumes by 1.6% on average. Its competing phases and elements may have used any of our builds. Put on one zero, their energies agreed within 0.13 meV per atom in nine of ten, but about one magnetic run in fifty ended in another state."}, "notes": ["A learned potential took the relaxation's first steps, and DFT finished it. No distortion of lower symmetry was looked for, except any that an order of spins or orbitals brings, so the crystal may be unstable against one.", "The hull is built from a list of measured and predicted phases of these elements, in the same method. Most of those were relaxed by a learned potential and then loosely by DFT, which in a few left the potential's cell as it was.", "In our tests the cohesive energies of 22 transition metals missed by 0.4 eV per atom on average, and a compound carries its elements' errors in proportion.", "A label such as Ag1 counts that element's sites, in the structure's order.", "Our list of phases has no other structure of this formula, so none was compared.", "r²SCAN puts Cu's and Ag's filled d levels too high, so such a compound's gap is typically 0.6 to 1.1 eV too narrow, and can close."], "caution": "Some of these results are doubtful; see the notes after them.", "values": {"formation_energy_eV_per_atom": -0.713, "energy_above_hull_meV_per_atom": 80, "cohesive_energy_eV_per_atom": 3.57, "band_gap_eV": 0.07, "gap_is_direct": false, "least_direct_gap_eV": 0.29, "density_g_per_cm3": 6.31, "volume_Å3_per_atom": 22.89, "magnetic_order": "none", "dimensions_of_bonding": 3, "is_polar": false, "nearest_neighbours_Å": {"As–Se": 2.75, "Ag–Se": 2.83, "Y–Se": 2.84}, "neighbours": {"Ag1": "6 Se (4 at 2.89 and 2 at 2.96 Å) [AgSe₆ octahedron]", "Ag2": "6 Se (4 at 2.83 and 2 at 2.84 Å) [AgSe₆ octahedron]", "Y": "6 Se (4 at 2.84 and 2 at 2.87 Å) [YSe₆ octahedron, angles 86 to 94°]", "As": "6 Se (2 at 2.75 and 4 at 2.78 Å) [AsSe₆ octahedron, angles 87 to 93°]", "Se1": "1 As at 2.75 Å, 3 Ag (2 at 2.83 and 1 at 2.96 Å) and 2 Y at 2.84 Å", "Se2": "2 As at 2.78 Å, 3 Ag (1 at 2.84 and 2 at 2.89 Å) and 1 Y at 2.87 Å"}, "shortest_distances_of_other_pairs_Å": {"Ag–Y": 3.98}, "lowest_mixture_of_other_formulas": [{"formula": "AgAsSe2", "space_group": "R-3", "share_of_atoms": 0.5, "formation_energy_eV_per_atom": -0.152, "structure_is_by_analogy": true}, {"formula": "YAgSe2", "space_group": "P-42_1m", "share_of_atoms": 0.5, "formation_energy_eV_per_atom": -1.434, "structure_is_by_analogy": true}], "energy_above_that_mixture_meV_per_atom": 80}, "structure": {"cell": {"a": 6.911, "b": 4.034, "c": 6.998, "beta": 110.17}, "sites": [["Ag", "1a", 0, 0, 0], ["Ag", "1f", 0, 0.5, 0.5], ["Y", "1e", 0.5, 0.5, 0], ["As", "1g", 0.5, 0, 0.5], ["Se", "2m", 0.259, 0, 0.7404], ["Se", "2n", 0.2592, 0.5, 0.2618]], "relaxed_in": "r²SCAN", "before_relaxation": {"source": "a calculated one from the Alexandria database", "space_group": "P2/m", "cell": {"a": 6.916, "b": 4.067, "c": 7.041, "beta": 109.99}, "sites": [["Ag", "1a", 0, 0, 0], ["Ag", "1f", 0, 0.5, 0.5], ["Y", "1e", 0.5, 0.5, 0], ["As", "1g", 0.5, 0, 0.5], ["Se", "2m", 0.2587, 0, 0.7408], ["Se", "2n", 0.2595, 0.5, 0.2637]]}}, "notes_on_the_results": {"notes": ["With a gap as narrow as this crystal's, r²SCAN can put the wrong valley lowest, as it does in Ge.", "Through its 6 Se, Ag1 shares edges with 6 Ag, 4 Y and 2 As, and corners with 6 As. Through its 6 Se, Ag2 shares edges with 6 Ag, 2 Y and 4 As, and corners with 6 Y. Through its 6 Se, Y shares edges with 6 Ag, 2 Y and 4 As, and corners with 6 Ag. Through its 6 Se, As shares edges with 6 Ag, 4 Y and 2 As, and corners with 6 Ag.", "The formation energy is relative to fcc Ag, hcp Y (ferromagnetic in r²SCAN, unlike the real metal; the moments lower that metal by about 40 meV per Y atom), black As (not its usual form) and trigonal Se.", "No lower state came from starting with parallel spins.", "The band gap is indirect, from the zone-boundary point k = (0, 0.5, 0) to the zone-boundary point k = (0.5, 0, 0). The least direct gap lies at the zone-boundary point k = (0, 0, 0.5). Here k is in the reciprocal axes of the conventional cell."]}, "run_times": {"relaxation_and_ground_state": ["The learned potential PET-MAD, first guess at the structure, which DFT may not use (8 atoms): 11 s on 4 vCPUs (Intel Xeon).", "r²SCAN single point, 5 runs (8 atoms): from 13 s (180 k-points, light settings) to 22 s (180 k-points, spin-polarised, light settings) on 4 vCPUs (AMD EPYC), summing to 94 s.", "r²SCAN single point (8 atoms, 490 k-points): 10 s on 16 vCPUs (AMD EPYC).", "r²SCAN relaxation (8 atoms, 96 k-points, 5 steps): 10 s on 16 vCPUs (AMD EPYC).", "r²SCAN single point with band energies (8 atoms, 120 k-points, bands at 218 k-points): 12 s on 16 vCPUs (AMD EPYC).", "r²SCAN single point with band energies, 2 runs (8 atoms, 120 k-points): 12 s (bands at 19 k-points) and 15 s (bands at 35 k-points) on 4 vCPUs (AMD EPYC).", "Together these used 17 vCPU-minutes."]}}